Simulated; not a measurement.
{"formula": "MgNi4O8", "space_group": "R-3m", "property": "infrared spectrum", "method": {"name": "r²SCAN+U (U = 2.4 eV on Ni), from the harmonic vibrations at Γ and the Born charges, with those charges from Berry phases, and with the electronic permittivity in HSE06", "program": "dft", "known_error": "In our tests of r²SCAN on 200 measured infrared and Raman lines of 41 crystals, half of the frequencies were within 1.6% and nine in ten within 7%, soft ones worst, but no intensity was compared with a measurement; none of those tests was on a magnet."}, "notes": ["In our tests HSE06's electronic permittivity was 5% below the measured one in MnO, and 7 to 25% below PBEsol+U's in four oxides.", "By symmetry, the optical modes are 3A1g + 4Eg, seen in Raman spectra alone; 6A2u + 8Eu, seen in infrared spectra alone; and 2A1u + A2g, seen in neither.", "Only a few kinds of bond are examined in naming a mode's motion, so it may also stretch others.", "The magnetic order has less symmetry than the atoms, and the modes are averaged over its domains, so any splitting that it causes is left out.", "The lines are at their harmonic, transverse frequencies. Stability away from Γ wasn't calculated. Intensities are areas, averaged over directions and for a mole of the formula as it's written. A relative one has the largest as 100, and is null where symmetry forbids the line. Brackets give the direction of the field that is absorbed. Only the main shares of the kinetic energy are given.", "The remaining notes are on the crystal's structure and ground state.", "In our tests on oxides of divalent Mn or Ni, the gap in r²SCAN with a U was mostly too narrow, by up to 1.8 eV.", "r²SCAN+U can choose the wrong magnetic order, or give one to a crystal that really has none."], "caution": "Some of these results are doubtful; see the notes after them.", "structure": {"cell": {"a": 5.65, "c": 14.648}, "sites": [["Mg", "3a", 0, 0, 0], ["Ni", "3b", 0, 0, 0.5], ["Ni", "9d", 0.5, 0, 0.5], ["O", "6c", 0, 0, 0.2312], ["O", "18h", 0.154, 0.846, 0.098]], "relaxed_in": "r²SCAN+U (U = 2.4 eV on Ni)", "starting_structure": "a calculated one from the Materials Project"}, "values": {"infrared_active_lines": 14, "strongest_line_cm-1": 549, "its_intensity_km_per_mol": 2793, "total_intensity_km_per_mol": 7260, "highest_polar_longitudinal_frequency_cm-1": 683, "lines": [{"frequency_cm-1": 182, "symmetry": "A2u (∥ c)", "relative_intensity": 0, "raman_active": false, "kinetic_energy": "Ni 93%"}, {"frequency_cm-1": 209, "symmetry": "Eu (⊥ c)", "relative_intensity": 3, "raman_active": false, "kinetic_energy": "Ni 41%, Mg 40%, O 19%"}, {"frequency_cm-1": 262, "symmetry": "A1u", "relative_intensity": null, "raman_active": false, "kinetic_energy": "Ni 66%, O 34%"}, {"frequency_cm-1": 268, "symmetry": "Eu (⊥ c)", "relative_intensity": 0, "raman_active": false, "kinetic_energy": "Ni 83%"}, {"frequency_cm-1": 313, "symmetry": "Eu (⊥ c)", "relative_intensity": 2, "raman_active": false, "kinetic_energy": "Ni 41%, Mg 40%, O 19%"}, {"frequency_cm-1": 364, "symmetry": "A2u (∥ c)", "relative_intensity": 9, "raman_active": false, "kinetic_energy": "Mg 61%, Ni 26%"}, {"frequency_cm-1": 395, "symmetry": "Eu (⊥ c)", "relative_intensity": 8, "raman_active": false, "kinetic_energy": "Ni 81%, O 19%"}, {"frequency_cm-1": 424, "symmetry": "Eg", "relative_intensity": null, "raman_active": true, "kinetic_energy": "O 100%"}, {"frequency_cm-1": 454, "symmetry": "A1g", "relative_intensity": null, "raman_active": true, "kinetic_energy": "O 100%"}, {"frequency_cm-1": 469, "symmetry": "Eg", "relative_intensity": null, "raman_active": true, "kinetic_energy": "O 100%", "motion": "stretches Ni–O"}, {"frequency_cm-1": 472, "symmetry": "A2u (∥ c)", "relative_intensity": 7, "raman_active": false, "kinetic_energy": "Ni 55%, Mg 28%, O 17%"}, {"frequency_cm-1": 498, "symmetry": "A2g", "relative_intensity": null, "raman_active": false, "kinetic_energy": "O 100%", "motion": "stretches Ni–O"}, {"frequency_cm-1": 514, "symmetry": "Eg", "relative_intensity": null, "raman_active": true, "kinetic_energy": "O 100%", "motion": "stretches Ni–O"}, {"frequency_cm-1": 535, "symmetry": "Eu (⊥ c)", "relative_intensity": 91, "raman_active": false, "kinetic_energy": "O 78%, Ni 22%", "motion": "stretches Ni–O"}, {"frequency_cm-1": 549, "symmetry": "Eu (⊥ c)", "relative_intensity": 100, "raman_active": false, "kinetic_energy": "O 72%, Ni 28%", "motion": "stretches Ni–O"}, {"frequency_cm-1": 555, "symmetry": "A1u", "relative_intensity": null, "raman_active": false, "kinetic_energy": "O 66%, Ni 34%", "motion": "stretches Ni–O"}, {"frequency_cm-1": 568, "symmetry": "Eu (⊥ c)", "relative_intensity": 9, "raman_active": false, "kinetic_energy": "O 89%", "motion": "stretches Ni–O"}, {"frequency_cm-1": 583, "symmetry": "Eg", "relative_intensity": null, "raman_active": true, "kinetic_energy": "O 100%", "motion": "stretches Ni–O"}, {"frequency_cm-1": 594, "symmetry": "A2u (∥ c)", "relative_intensity": 5, "raman_active": false, "kinetic_energy": "O 76%, Ni 22%", "motion": "stretches Ni–O"}, {"frequency_cm-1": 595, "symmetry": "A1g", "relative_intensity": null, "raman_active": true, "kinetic_energy": "O 100%"}, {"frequency_cm-1": 612, "symmetry": "A2u (∥ c)", "relative_intensity": 0, "raman_active": false, "kinetic_energy": "O 92%", "motion": "stretches Ni–O"}, {"frequency_cm-1": 630, "symmetry": "A1g", "relative_intensity": null, "raman_active": true, "kinetic_energy": "O 100%"}, {"frequency_cm-1": 638, "symmetry": "Eu (⊥ c)", "relative_intensity": 18, "raman_active": false, "kinetic_energy": "O 64%, Ni 35%", "motion": "stretches Ni–O"}, {"frequency_cm-1": 661, "symmetry": "A2u (∥ c)", "relative_intensity": 6, "raman_active": false, "kinetic_energy": "O 62%, Ni 37%", "motion": "stretches Ni–O"}]}, "ground_state": {"method": "r²SCAN+U", "program": "dft", "energy_above_hull_meV_per_atom": 55, "magnetic_order": "antiferromagnetic"}, "notes_on_the_results": {"notes": ["The second strongest line, at 535 cm⁻¹, is 91% as strong as the strongest, so a small error could make them change places.", "The Born charges, as means over directions and each element's atoms, are 2.01 for Mg, 2.58 for Ni and −1.54 for O. A line's dipole needn't follow from the mean Born charges, since their principal values run from 1.34 to 3.35 for Mg, from 0.54 to 5.44 for Ni and from −2.75 to −0.27 for O."]}, "run_times": {"this_property": ["r²SCAN+U finite-difference Γ-point phonons with their ground state (26 atoms, 150 k-points, spin-polarised): 57 min on 16 vCPUs (AMD EPYC).", "r²SCAN+U single point with Berry-phase polarisation, 24 runs (26 atoms, 245 k-points, spin-polarised): 3.2 to 13 min each on 16 vCPUs, summing to 2.6 h.", "HSE06 single point (26 atoms, 36 k-points, spin-polarised): 1.8 min on 16 vCPUs (AMD EPYC).", "HSE06 DFPT permittivity and Born charges with their ground state (26 atoms, 36 k-points, spin-polarised): 63 min on 32 vCPUs (AMD EPYC).", "Together these used 91 vCPU-hours."]}}